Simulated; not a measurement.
{"formula": "KPtNpS3", "space_group": "Cmcm", "property": "electric field gradients and quadrupole couplings", "method": {"name": "r²SCAN", "program": "dft", "known_error": "In our tests on 74 crystals, none a known magnet or with a U, 83 quadrupole couplings lay typically 10% from the measured ones, but small ones can be far off, and in four salts with nearly degenerate d orbitals Fe's Mössbauer splittings were mostly 1.6 to 3 times too large."}, "notes": ["The gradients are for atoms at rest. Vzz is the tensor's principal value of largest size. A coupling is the size of eQVzz/h, for the isotope's tabulated quadrupole moment Q (Stone, IAEA, INDC(NDS)-0833, 2021). A site's number counts its element's sites in the structure's order.", "Spin–orbit coupling is left out, which can move the gradients at and beside Pt and Np. In our tests it moved some heavy elements' by next to nothing, and Bi's in Bi₂Se₃ by over half.", "The gradients are those of the magnetic state, whose order, uneven filling of the orbitals or slight distortion can give a site a gradient or an asymmetry that the structure's symmetry forbids. Where it makes a site's atoms differ, the largest is given. An NQR line leaves out the hyperfine field of that order, which would split it.", "The remaining notes are on the crystal's structure and ground state.", "A partly filled 5f shell has several states in r²SCAN, and a calculation can end in one that is up to 0.1 eV per atom above the lowest, with another gap and another ranking of the magnetic orders.", "The ground state's moments on neptunium are the spins alone, without the orbital moments that spin–orbit coupling brings. The real moments on neptunium, and their order, may be quite different, or they may vanish.", "r²SCAN puts the filled 5f levels of neptunium too high and the empty ones too low, which can close a gap.", "r²SCAN can give a metal moments that are too large, or that the real one lacks, and can choose the wrong order."], "caution": "Some of these results are doubtful; see the notes after them.", "values": {"sites": {"K": {"Vzz_1e21_V_per_m2": 0.78, "asymmetry": 0.21, "Vzz_axis": "along a", "isotope": "39K", "quadrupole_coupling_size_MHz": 1.14, "highest_NQR_line_MHz": 0.574}, "Pt": {"Vzz_1e21_V_per_m2": null}, "Np": {"Vzz_1e21_V_per_m2": null}, "S1": {"Vzz_1e21_V_per_m2": 12.2, "asymmetry": 0.74, "isotope": "33S", "quadrupole_coupling_size_MHz": 20.5, "highest_NQR_line_MHz": 11.2}, "S2": {"Vzz_1e21_V_per_m2": 8.81, "asymmetry": 0.06, "isotope": "33S", "quadrupole_coupling_size_MHz": 14.8, "highest_NQR_line_MHz": 7.39}}}, "structure": {"cell": {"a": 3.83, "b": 14.435, "c": 10.339}, "sites": [["K", "4c", 0, 0.2527, 0.25], ["Pt", "4c", 0, 0.5302, 0.25], ["Np", "4a", 0, 0, 0], ["S", "4c", 0, 0.9342, 0.25], ["S", "8f", 0, 0.3718, 0.5575]], "relaxed_in": "r²SCAN", "starting_structure": "a calculated one from the Alexandria database"}, "ground_state": {"method": "r²SCAN", "program": "dft", "energy_above_hull_meV_per_atom": 120, "magnetic_order": "antiferromagnetic", "kind_of_order_is_decided_in_this_method": false}, "notes_on_the_results": {"notes": ["In 10²¹ V/m², Vzz comes out as −27.4 (asymmetry 0.67) at Pt. That isn't given as a value, since it's what is left of large parts that cancel, on which our codes have disagreed.", "In 10²¹ V/m², Vzz comes out as +8.87 (asymmetry 0.93) at Np. That isn't given as a value, since the f shell may be partly filled, and this calculation can't be relied on for which of its orbitals are filled.", "At S1 and S2, a coarser mesh of k-points may change the gradient by up to a quarter, or by 0.04 × 10²¹ V/m² where it is small.", "Where the asymmetry is near 1, Vzz's sign and axis say little.", "The remaining notes are on the crystal's structure and ground state.", "The magnetic order is undecided, since the lowest states are too close to rank with confidence.", "Spin–orbit coupling takes the ground state's density of states at the Fermi level from 0.31 to 0.46 per eV per atom."]}, "run_times": {"this_property": ["r²SCAN single point with electric field gradients, 2 runs (24 atoms, spin-polarised): 3.1 min (168 k-points) and 3.3 min (360 k-points) on 16 vCPUs (Intel Xeon)."]}}